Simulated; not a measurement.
{"formula": "CaFe2O4", "space_group": "Pmmn", "property": "magnetic ordering temperature, exchange couplings and magnons", "method": {"name": "r²SCAN+U (U = 2.5 eV on Fe) fit to collinear orders' energies, with a classical Monte Carlo", "program": "The DFT code and UppASD 6.0.2", "known_error": "On oxides and fluorides with a U it was mostly too low, and came within a quarter of the measured ordering temperature for 7 of 9 in our first test but only 1 of 11 in a second, where it gave 0.1 to 2 times the measured one, and it was far too high for a ferromagnetic iodide."}, "notes": ["These values belong to the calculated collinear order, which may well not be the real one, and another order would have others.", "The couplings are from the energies of collinear orders, with the relaxed crystal held. 24 runs were made, in cells of up to 56 atoms. The k-meshes have 12 to 24 points.", "The model leaves out anisotropy, which can hold a collinear order against a small gain.", "The Curie–Weiss temperature is much rougher than an ordering temperature, and can have the wrong sign where couplings compete.", "A coupling's neighbours are the number of such pairs that an atom of its first site has, on average.", "With the same couplings, quantum spins S would have mean-field and Curie–Weiss temperatures (S + 1)/S times as large as these classical ones.", "With a U the couplings and magnons may still be too strong. Classical spins order too low, which can hide that in the temperature.", "An element's sites are numbered as they come in the structure.", "The remaining notes are on the crystal's structure and ground state.", "In our tests on oxides, the gap in r²SCAN with a U missed measured ones by 0.5 eV on average, and was about as often too wide as too narrow.", "r²SCAN+U can choose the wrong magnetic order, or give one to a crystal that really has none."], "caution": "Some of these results are doubtful; see the notes after them.", "values": {"neel_temperature_K": null, "mean_field_temperature_K": null, "curie_weiss_temperature_K": 43, "model_keeps_the_order": false, "magnon_bandwidth_meV": null, "mean_spins_with_what_they_induce_μB": {"Fe1": 5.0, "Fe2": 5.0}, "chief_couplings": [{"pair": "Fe1–Fe2", "distance_Å": 2.97, "neighbours": 2, "spins": "parallel", "J_meV": 2.19}, {"pair": "Fe1–Fe2", "distance_Å": 3.0, "neighbours": 2, "spins": "parallel", "J_meV": 3.6}, {"pair": "Fe1–Fe1", "distance_Å": 2.98, "neighbours": 2, "spins": "parallel", "J_meV": 4.54}, {"pair": "Fe1–Fe1", "distance_Å": 5.56, "neighbours": 2, "spins": "opposed", "J_meV": -0.46}, {"pair": "Fe1–Fe1", "distance_Å": 5.96, "neighbours": 2, "spins": "parallel", "J_meV": -1.74}, {"pair": "Fe1–Fe1", "distance_Å": 5.96, "neighbours": 4, "spins": "parallel", "J_meV": -1.57}, {"pair": "Fe2–Fe2", "distance_Å": 3.0, "neighbours": 2, "spins": "parallel", "J_meV": 4.63}, {"pair": "Fe2–Fe2", "distance_Å": 5.2, "neighbours": 1, "spins": "opposed", "J_meV": -1.01}, {"pair": "Fe2–Fe2", "distance_Å": 5.95, "neighbours": 2, "spins": "parallel", "J_meV": -2.27}, {"pair": "Fe2–Fe2", "distance_Å": 5.95, "neighbours": 2, "spins": "parallel", "J_meV": -1.4}]}, "measured": ["Measured on CaFe2O4 (Pnma): Curie-Weiss temperature -580 K."], "structure": {"origin_choice": 2, "cell": {"a": 5.954, "b": 11.119, "c": 5.171}, "sites": [["Ca", "2a", 0.25, 0.25, 0.1423], ["Ca", "2b", 0.25, 0.75, 0.4688], ["Fe", "4c", 0, 0, 0], ["Fe", "4e", 0.25, 0.016, 0.5032], ["O", "4e", 0.25, 0.0984, 0.8409], ["O", "4e", 0.25, 0.5899, 0.1822], ["O", "8g", 0.0025, 0.6044, 0.6661]], "relaxed_in": "r²SCAN+U (U = 2.5 eV on Fe)", "starting_structure": "a calculated one from the Alexandria database"}, "ground_state": {"method": "r²SCAN+U", "program": "dft", "energy_above_hull_meV_per_atom": 46, "magnetic_order": "antiferromagnetic"}, "notes_on_the_results": {"notes": ["They are fitted to E = −Σ J e·e over pairs of unit vectors, so a positive J favours parallel spins. There are 16 couplings, out to 6.1 Å, which take in those of longer bonds. Of the couplings, 6 are too small to tell from none, and taken as none. The fit has no separate term for 2 bonds within that reach, the shortest at 6.01 Å, so their couplings are either missing or taken in by others. The fit misses the energies by 0.29 meV per spin, where those energies span 16 meV per spin. So large a misfit could hide weak couplings that matter, so the results are rough.", "All of one atom's couplings add up to: Fe1 +11.8, Fe2 +14.5 meV. In such a sum each counts as positive where it favours this order. In the model, parallel spins lie 0.97 meV per spin above this order, with the structure held.", "Cooled in UppASD, the model ends in a spiral or canted state, 1.5 meV per spin below this order. That gain is 18.8% of the cooled state's energy. In that state the Fe2–Fe2 pairs at 5.95 Å that are parallel in this order have a mean cosine of +0.16, and the Fe1–Fe1 pairs at 5.96 Å that are parallel in this order have a mean cosine of +0.13.", "In a classical Monte Carlo (UppASD) the cooled state orders at 26 K, against 63 K in mean field. Since that state isn't the collinear order that was calculated, neither of its temperatures is given as a value.", "The remaining notes are on the crystal's structure and ground state.", "The crystal lies 46 meV per atom above another structure of this formula, one from the Materials Project in space group Pnma."]}, "run_times": {"this_property": ["r²SCAN+U single point, 5 runs (28 atoms, 24 k-points, spin-polarised): 23 to 37 s each on 4 vCPUs (AMD EPYC), summing to 2.4 min.", "r²SCAN+U single point, 19 runs (spin-polarised): from 11 s (56 atoms, 12 k-points) to 35 s (56 atoms, 16 k-points) on 16 vCPUs (AMD EPYC), summing to 6.8 min.", "UppASD, classical Heisenberg Monte Carlo temperature scan with the model's ground state (8 spins and 50 couplings per cell, supercells of some thousands of spins): 36 s on 16 vCPUs (AMD EPYC).", "Together these used 2.1 vCPU-hours."]}}